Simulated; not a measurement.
{"series": "Co(CH2CHCH2)(CO)3* → Co(CO)3* + CH2CHCH2* on CoSi(100)", "what_changes": "the layer that covers the face", "about": "These values are gathered from the members' own records, and the series may have further members that aren't given here. A pair of members is compared in the methods that have both. The methods disagree on it if two put it in opposite orders, each by more than any stated margin, and it's otherwise too close to tell if one is within that margin. Signs are counted likewise. A percentage is null where the mean size is within the margin. Agreement between methods doesn't show that they're right.", "quantities": [{"quantity": "the top above the free molecule, in eV", "methods_and_checks": ["Plane-wave PAW DFT. rev-vdW-DF2 made the structures and vibrations, from starts that learned potentials proposed, and r²SCAN+rVV10, optB88-vdW and RPBE are single points on those structures. optB88-vdW is close kin to rev-vdW-DF2, so their agreement shows little. RPBE has no dispersion, so it binds large fragments too weakly, to the slab and to each other. A star marks what is adsorbed. Energies are electronic, with no zero-point energy unless they say so. PET-MAD ran with D3 dispersion. A covered cell keeps its whole layer, and no barrier to getting through that is counted. Against 15 barriers of small molecules on Ru, Rh, Ir and NiAl, derived from measurements (three are those of functionals that match molecular beams, one of them RPBE), the mean absolute error was 0.41 eV (46% of the mean size) in rev-vdW-DF2, 0.50 (55%) in r²SCAN+rVV10, 0.35 (39%) in optB88-vdW and 0.16 (18%) in RPBE. On average rev-vdW-DF2 put the 7 from the gas 0.56 eV (77%) too low, the 5 splittings on the surface 0.29 eV (31%) too low and the 3 recombinations 0.28 eV (22%) too high. In rev-vdW-DF2, 29 differences between them of over 0.2 eV (0.87 on average) were 58% off, and 86% had the right sign. So rev-vdW-DF2 missed our pass mark (0.2 eV and 25%, with differences under 50% off and 85% right in sign). RPBE met it. Trends between faces are barely tested. No measured case had a halogen, a precursor or a large ligand, or was on Mo or a silicide. That check is of clean faces. Among spectators only two values were checked, water's binding among O on Ru and CO's barrier to burning among O on Rh (with 0.44 of a layer, against the measured 0.5), and the mean absolute error was 0.18 eV (20% of the mean size) in rev-vdW-DF2, 0.33 (37%) in r²SCAN+rVV10, 0.18 (21%) in optB88-vdW and 0.27 (30%) in RPBE. These are too few for a pass."], "members": [{"member": "none", "rev-vdW-DF2": -0.84, "r²SCAN+rVV10": -1.0, "optB88-vdW": -0.83, "RPBE": 0.93}, {"member": "CH2CHCH2*, 4 in the cell, or 2.6 a nm²", "note": "Its own record lists doubts.", "rev-vdW-DF2": -0.37, "r²SCAN+rVV10": -0.61, "optB88-vdW": -0.41, "RPBE": 2.29}, {"member": "CH3*, 8 in the cell, or 5.1 a nm²", "note": "Its own record lists doubts.", "rev-vdW-DF2": 0.48, "r²SCAN+rVV10": 0.69, "optB88-vdW": 0.22, "RPBE": 2.78}, {"member": "I*, 8 in the cell, or 5.1 a nm²", "note": "Its own record lists doubts.", "rev-vdW-DF2": 0.3, "r²SCAN+rVV10": 0.39, "optB88-vdW": 0.2, "RPBE": 2.98}, {"member": "Cl*, 10 in the cell, or 6.4 a nm²", "note": "On the lowest proposed path DFT couldn't converge this step's saddle, so the barrier is only an estimate, which may be too high or too low. Its own record lists doubts. ", "rev-vdW-DF2": 1.09, "r²SCAN+rVV10": 1.01, "optB88-vdW": 0.97, "RPBE": 3.96}, {"member": "Si*, 22 in the cell, or 14.1 a nm²", "note": "Its own record lists doubts. ", "rev-vdW-DF2": -0.99, "r²SCAN+rVV10": -1.09, "optB88-vdW": -1.23, "RPBE": 0.3}, {"member": "H*, 24 in the cell, or 15.4 a nm²", "note": "Its own record lists doubts.", "rev-vdW-DF2": -0.08, "r²SCAN+rVV10": -0.25, "optB88-vdW": -0.05, "RPBE": 1.79}, {"member": "Co*, 32 in the cell, or 20.5 a nm²", "note": "On the lowest proposed path DFT couldn't converge this step's saddle, so the barrier is only an estimate, which may be too high or too low. Its own record lists doubts.", "rev-vdW-DF2": -3.47, "optB88-vdW": -3.17, "RPBE": -0.46}]}]}